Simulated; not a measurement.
{"formula": "Y2Ni6B", "space_group": "Fm-3m", "property": "magnetic moments under pressure", "method": {"name": "r²SCAN, from cells of slightly less and more volume with the shape and atoms relaxed, at 0 K", "program": "dft", "known_error": "In our tests of r²SCAN on three strongly magnetic metals, the net moment's fall with pressure was within 12% of the measured one in two of them, but three times too small in YFe₂, and in 29 crystals whose d ln m/d ln V was 1 or more, another meta-GGA found no magnetic order in half, and typically differed by a factor of two in the rest."}, "caution": "Some of these results are doubtful; see the notes after them.", "values": {"log_moment_slope_with_log_volume": 1.51, "hydrostatic_bulk_modulus_GPa": 148}, "structure": {"cell": {"a": 7.773}, "sites": [["Y", "8c", 0.25, 0.25, 0.25], ["Ni", "24e", 0.2606, 0, 0], ["B", "4a", 0, 0, 0]], "relaxed_in": "r²SCAN", "starting_structure": "a guess, made by putting other elements into a known structure and scaling its cell"}, "ground_state": {"method": "r²SCAN", "program": "dft", "energy_above_hull_meV_per_atom": 80, "magnetic_order": "ferromagnetic"}, "notes_on_the_results": {"notes": ["With 2% less and more volume (steps of 0.02 in ln V), and the shape and atoms relaxed, in the same magnetic order, the pressure changes by +3.10 and −2.83 GPa, which is a bulk modulus of 148 GPa.", "The integral of the spin density's size, which is 0.15 μB per atom, changes by −3.03% when squeezed and by +3.00% when stretched, so d ln m/d ln V is 1.51. The net moment changes by −0.013 and +0.011 μB per formula unit.", "Its elastic constants didn't settle whether the structure is mechanically stable, and these results are for it with its symmetry kept.", "The remaining notes are on the crystal's structure and ground state.", "DFT often gives a metal weak moments that the real one lacks, so this one's may not be real."]}, "run_times": {"this_property": ["r²SCAN relaxation in a fixed cell, 3 runs (9 atoms, 9×9×9 k-mesh, spin-polarised): from 9 s (2 steps) to 11 s (3 steps) on 16 vCPUs, summing to 29 s."]}}